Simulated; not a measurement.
{"material": "amorphous Zn₆₈W₂₀Ge₁₂ oxide", "nominal_atomic_percent": {"Ge": 4.76, "O": 60.32, "W": 7.94, "Zn": 26.98}, "how_its_cells_were_made": "The learned potential PET-MAD-S 1.6 cooled 6 melts of about 101 atoms (starting temperature 2500 to 4000 K) at 55 to 87 K/ps, with its pressure corrected to DFT's, to 45% of their starting temperature, and then to 300 K in a few ps. VASP, in r²SCAN+rVV10 without spin, then relaxed each glass's atoms and volume at 0 K. Springs kept the hot anions from pairing. So fast a quench leaves more disorder than a real glass has, and the composition may really crystallise or unmix.", "cell": "Number 5 of 6. One cell's values scatter about the glass's.", "atoms_in_the_cell": {"Ge": 5, "O": 61, "W": 8, "Zn": 27}, "structure": {"method": "A learned potential's quench, last relaxed in r²SCAN+rVV10 by our DFT code.", "cubic_cell_side_angstrom": 10.805, "positions_angstrom": {"Ge": [[5.48, 3.17, 1.74], [9.94, 9.86, 1.6], [2.76, 0.07, 10.44], [3.72, 3.44, 7.66], [7.94, 1.42, 0.91]], "O": [[6.55, 0.07, 8.09], [1.51, 8.36, 2.48], [10.11, 5.86, 8.83], [9.35, 8.89, 2.95], [5.93, 8.26, 7.37], [7.47, 1.73, 10.03], [9.65, 3.03, 4.68], [3.71, 7.63, 5.0], [8.53, 10.59, 0.85], [2.0, 5.5, 2.83], [8.01, 0.94, 3.62], [8.95, 6.51, 6.31], [9.83, 2.81, 8.66], [7.21, 9.18, 5.53], [5.39, 3.24, 8.18], [1.17, 0.96, 10.29], [9.87, 10.72, 8.23], [6.34, 1.51, 1.71], [6.69, 4.29, 2.38], [4.1, 4.46, 1.63], [7.41, 7.58, 9.27], [9.18, 2.51, 1.47], [3.55, 2.19, 6.44], [1.93, 3.09, 1.57], [6.09, 5.64, 6.13], [9.46, 0.4, 5.57], [0.29, 0.27, 2.15], [7.11, 7.32, 1.1], [2.52, 3.31, 9.01], [0.36, 4.83, 6.37], [0.87, 1.52, 6.88], [4.09, 10.02, 6.78], [5.2, 8.95, 10.28], [4.37, 7.33, 2.02], [10.58, 8.89, 0.27], [10.04, 5.7, 2.18], [1.47, 10.08, 7.81], [3.9, 7.28, 8.32], [8.14, 4.6, 10.79], [6.85, 3.25, 4.89], [10.27, 8.65, 6.57], [2.09, 6.19, 10.71], [3.61, 10.73, 3.85], [1.29, 7.1, 7.6], [0.6, 7.01, 4.78], [4.06, 4.69, 4.35], [4.34, 2.46, 3.0], [5.31, 6.0, 10.05], [3.79, 0.77, 9.2], [6.25, 9.54, 2.71], [6.74, 6.83, 3.8], [3.21, 5.02, 7.19], [7.96, 2.06, 6.85], [0.04, 4.01, 10.71], [1.83, 2.97, 4.26], [5.93, 0.64, 5.44], [7.79, 4.59, 8.37], [5.12, 3.0, 10.77], [2.32, 9.21, 10.08], [3.31, 0.19, 1.26], [1.26, 10.14, 5.18]], "W": [[0.03, 6.57, 6.38], [5.62, 7.67, 9.21], [10.79, 10.36, 6.48], [2.89, 3.93, 3.21], [5.94, 10.08, 6.64], [8.23, 2.05, 5.03], [9.48, 4.34, 9.57], [6.1, 7.77, 2.39]], "Zn": [[8.49, 1.17, 8.47], [8.0, 9.88, 3.93], [2.59, 8.61, 8.15], [8.6, 4.5, 1.92], [3.91, 6.07, 0.6], [2.36, 5.86, 8.77], [1.55, 7.99, 0.58], [1.98, 10.37, 2.79], [6.35, 4.33, 9.77], [4.29, 1.53, 4.77], [3.11, 3.2, 0.05], [4.27, 6.38, 6.31], [0.53, 3.0, 5.71], [10.52, 7.32, 3.02], [7.15, 7.23, 5.75], [2.78, 0.68, 7.38], [2.69, 7.21, 3.49], [8.31, 6.48, 8.11], [5.61, 1.5, 9.4], [0.18, 10.0, 9.57], [6.79, 3.9, 6.86], [6.04, 4.92, 4.2], [3.07, 9.39, 5.16], [4.92, 0.18, 2.36], [0.85, 2.13, 8.72], [0.32, 2.04, 1.27], [0.82, 5.2, 1.21]]}}, "density": {"method": "The volume that VASP's r²SCAN+rVV10 gave after the learned potential's quench.", "known_error": "It was 4% from the measured density (root mean square) in 45 oxide glasses and dense films.", "g_per_cm3": 6.02}, "thermal_conductivity": {"method": "Calculated by the harmonic theory of Allen and Feldman, in r²SCAN+rVV10 without spin, by our plane-wave PAW DFT code. That relaxed the cell's atoms again at its volume, to 0.003 eV/Å, and found its force constants by perturbation theory, at 500 eV and Γ. They were interpolated to 4×4×4 wavevectors, with the long-ranged forces of the Born charges. A mode's diffusivity sums its couplings to the others by the heat flux, and we gave that sum's delta function a Gaussian's standard deviation of 0.95 meV, which is four spacings of the lower half of the modes. The modes have Bose–Einstein statistics, and the structure is frozen at every temperature. Anharmonicity, the long free paths of sound waves, any electrons' heat and a film's interfaces are left out.", "known_error": "It usually reads low, and it failed its check on films. For about 55 bulk oxide glasses at room temperature, it gave a median 0.8 of the measured value, and 0.65 to 1.1 for eight in ten. About a quarter of those were measured as diffusivities, which we multiplied by our own heat capacities. For 19 oxide and nitride films the median was 0.8 too, but that range was 0.5 to 1.6, and it predicted the changes between one laboratory's films no better than assuming none. In–Zn and In–Ga–Zn oxides read 0.45 to 0.75, and no oxide of Hf or Zr could be checked. Other temperatures are nearly unchecked, and the cold values can be much lower still, as Si₃N₄'s was at 100 K.", "at_300_k_w_per_m_k": 0.672, "along_x_y_and_z_at_300_k_w_per_m_k": [0.678, 0.663, 0.674], "by_temperature_w_per_m_k": {"100 K": 0.4, "150 K": 0.514, "200 K": 0.587, "250 K": 0.637, "300 K": 0.672, "400 K": 0.716, "500 K": 0.74, "600 K": 0.755}}, "dielectric_response": {"method": "Perturbation theory in r²SCAN+rVV10 by our DFT code, on a shifted 2×2×2 mesh, with the ions' part from the harmonic modes at Γ. One soft mode can dominate that part in a cell.", "known_error": "These weren't themselves checked against measurements. In 356 oxide cells both constants were a median 2% above those of a method in VASP, whose static constant erred by about 25% against measured oxides. That one was 1.6 to 1.8 times too high for five of nine films with much La or Zr, and only 0.4 to 0.6 of the four highest measured constants, those of Nb₂O₅, SrTa₂O₆, LaLuO₃ and a bismuth borate.", "electronic_dielectric_constant": 3.93, "static_dielectric_constant": 15.1, "mean_born_charges_e": {"Ge": 3.36, "O": -1.98, "W": 5.38, "Zn": 2.26}}, "run_times": ["r²SCAN+rVV10 relaxation, perturbation theory with a field and Allen–Feldman sums in our DFT code (101 atoms): 674 s on 16 vCPUs (AMD EPYC)."]}